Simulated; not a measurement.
{"formula": "Sr5Al5Si", "space_group": "P-6m2", "property": "Bader charges", "method": {"name": "r²SCAN, with Bader's analysis of the density", "program": "our DFT code", "known_error": "In our tests on over 100 crystals, our DFT code's and VASP's mean charges of an element differed by 0.01 e in the median, and by about 0.3 e at most, in perchlorates, where our DFT code's match a calculation with all the electrons."}, "notes": ["Sites are numbered by element in the order of the structure's list, and are given only where an element's atoms differ by 0.05 e or more.", "A Bader charge is not an oxidation state: in a salt it's usually smaller, and in an alloy it also counts how the atoms share the space.", "Our own script averages the atoms' charges, and gives any maximum of the density on a bond between two like atoms of a non-metal or metalloid to those atoms.", "Electrons between the atoms, as in an electride, count as an atom's unless the density has a maximum there."], "values": {"mean_charges_e": {"Sr": 1.24, "Al": -0.77, "Si": -2.36}, "charges_of_unlike_sites_e": {"Al1": -1.15, "Al2": -0.52}, "mean_basin_volumes_Å3": {"Sr": 22.2, "Al": 28.2, "Si": 55.3}}, "structure": {"cell": {"a": 5.753, "c": 10.718}, "sites": [["Sr", "1a", 0, 0, 0], ["Sr", "2h", "1/3", "2/3", 0.3197], ["Sr", "2i", "2/3", "1/3", 0.1906], ["Al", "2g", 0, 0, 0.3073], ["Al", "3k", 0.8277, 0.1723, 0.5], ["Si", "1c", "1/3", "2/3", 0]], "relaxed_in": "r²SCAN", "starting_structure": "a calculated one from the Alexandria database"}, "ground_state": {"method": "r²SCAN", "program": "our DFT code", "energy_above_hull_meV_per_atom": 33, "magnetic_order": "none"}, "run_times": {"this_property": ["Our DFT code, r²SCAN single point with Bader charges (11 atoms, 405 k-points): 36 s on 4 vCPUs (AMD EPYC)."]}}